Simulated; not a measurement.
{"material": "amorphous SiO₂/largely crystalline HfO₂ with an oxide layer of 75% Zr and 25% B", "family": "dipole layers between amorphous silica and largely crystalline hafnia", "design": {"dopant": "B", "codopant": "Zr", "share": 75}, "added_cations_1e14_per_cm2": {"B": 1.81, "Zr": 5.44}, "method": "Learned potentials made this structure. NEP89 quenched the two films, and PET-MAD relaxed them, and then, with every mass set to 25 u, melted the middle of the stack at 5000 K, held it at 3200 K for 4.5 ps, cooled it to 1400 K in 9 ps and then to 100 K, and relaxed it. r²SCAN at 500 eV (PAW, Γ point, dipole correction) then relaxed it for up to 12 steps, towards 0.12 eV/Å. Atoms tagged 0 stayed where the potentials put them, and those tagged 2 moved as one body. The undoped stacks' and crystalline oxides' values were calculated beforehand in the DFT code, with the same PAW files. A threshold shift is the vacuum step of a blank, which is the same stack with a layer of HfO₂, less this stack's.", "check_against_measurements": "This method missed its check: for six elements, differences between mean shifts were 0.32 V off, where 0.25 was allowed and predicting no change gives 0.44. That supports a large change's direction, and not its size. The other quantities are unchecked. No measured shift was compared for B. No measured shift was compared for Zr.", "limits": "There is no silicon channel, gate metal or fixed charge, and the layer was put at the interface by hand. The potentials have no explicit long-range electrostatics. PET-MAD's energies favour large dipoles more than r²SCAN's do, so it probably exaggerates differences between layers. The slab's free faces can set its gap. The melt's height is fixed by an assumed volume for each oxide, which the added thickness mostly repeats.", "note": "This is one small glass. Its step scatters from glass to glass by 0.6 to 1.2 V, depending on the layer, so only the mean of many is a prediction. A state's shares are as the DFT code divides it among the atoms, and another division would give other shares.", "zero_of_the_shifts": "The blank only adds HfO₂ to HfO₂, which should shift nothing, yet its vacuum step lies 0.26 ± 0.05 V from that of the stack with no layer, for an unknown cause. So the zero of these shifts is unsure by about that much, and those from the blank were mostly more negative than the measured ones. This layer's mean shift is negative from the blank and positive from the stack with no layer, so the calculation doesn't show which way it moves a threshold.", "threshold_shift_of_all_cells_V": {"mean": -0.106, "standard_error": 0.074, "cells": 128, "mean_from_the_stack_with_no_layer": 0.158}, "r2SCAN": {"vacuum_step_hafnia_less_silica_eV": 0.067, "slab_gap_eV": 3.376, "highest_filled_state_shares": {"O": 0.96, "Si": 0.0, "Hf": 0.04, "B": 0.0, "Zr": 0.0}, "lowest_empty_state_shares": {"O": 0.36, "Si": 0.01, "Hf": 0.37, "B": 0.01, "Zr": 0.26}, "threshold_shift_V": -1.897, "largest_force_left_eV_per_angstrom": 0.065, "dopants": {"B": {"effective_coordination_number": 2.87, "oxygen_bond_angstrom": 1.372, "share_of_its_oxygens_on_Si": 0.0, "share_of_its_oxygens_on_Hf": 0.5}, "Zr": {"effective_coordination_number": 5.0, "oxygen_bond_angstrom": 2.066, "share_of_its_oxygens_on_Si": 0.26, "share_of_its_oxygens_on_Hf": 0.74}}, "Si_O_Si_bridges": 43, "oxygens_on_one_Si": 10, "O_O_bonds": 0}, "structure_from_the_learned_potentials": {"cell_angstrom": [10.5, 10.5, 29.0], "elements": "O O Si O O Si O O O O Si Si O Si O O Si Si Si O Si O O O Si Si O O O O Si Si O O O O Si O O O O O Si O Si Si O Si O O O O Si O O O O O O O O Si O Si Si Si O O Si O O O O O Hf O O O O O O Hf Hf Hf Hf O Hf Hf O O O O O O O Hf O Hf O O O O O O Hf O Hf Hf O O Hf O Hf O O O O O Hf Hf Hf O O Hf O O O Hf O O O Hf Hf O O Hf O O O O Hf Hf O O O O O O B O O Zr O Zr O Zr O O O Zr O Zr O O B O Zr", "tags": "10011100110111100111001010010100011010000001010000110001011001111111010121122121211112211111222221211221122211222122111111112222111221221211222211111111111111111111111", "positions_angstrom": [[1.662, 5.788, 11.968], [4.109, 6.675, 7.354], [1.584, 4.051, 7.877], [8.977, 9.217, 12.077], [7.472, 5.608, 11.013], [1.298, 4.43, 11.047], [2.352, 7.379, 5.601], [8.678, 5.124, 7.494], [4.053, 1.91, 10.119], [8.653, 3.375, 9.543], [1.629, 8.667, 6.322], [9.073, 5.699, 11.353], [0.583, 8.155, 12.422], [1.754, 9.081, 9.429], [6.8, 0.014, 12.318], [1.655, 8.47, 7.948], [7.398, 9.168, 8.41], [0.707, 6.586, 12.986], [8.013, 10.326, 11.311], [5.038, 2.339, 12.559], [3.836, 0.393, 6.179], [2.869, 3.189, 7.409], [4.415, 8.862, 12.402], [0.127, 3.354, 7.713], [0.886, 4.159, 15.582], [7.943, 5.652, 6.13], [7.91, 9.407, 5.31], [0.252, 9.222, 10.012], [6.96, 10.434, 7.49], [2.736, 8.135, 10.335], [5.672, 6.67, 7.774], [6.789, 10.482, 5.869], [5.194, 10.15, 5.629], [2.268, 0.1, 9.543], [5.136, 7.01, 10.708], [5.534, 3.272, 6.536], [10.061, 8.39, 11.161], [0.074, 8.82, 5.834], [6.182, 8.06, 8.47], [6.534, 6.389, 6.443], [7.602, 4.289, 5.258], [2.514, 9.981, 5.927], [3.943, 3.288, 6.18], [4.705, 9.754, 9.973], [9.007, 8.393, 6.036], [4.268, 8.417, 10.855], [3.984, 0.674, 7.785], [2.973, 6.073, 6.348], [8.116, 2.613, 7.161], [3.692, 1.853, 5.425], [2.042, 3.255, 11.859], [1.755, 4.404, 9.493], [9.042, 3.619, 8.009], [3.614, 4.779, 5.526], [7.008, 1.477, 5.225], [5.138, 4.321, 10.951], [8.846, 6.849, 5.483], [2.049, 4.378, 14.5], [9.605, 6.117, 12.868], [8.65, 8.45, 7.634], [5.913, 5.393, 8.742], [3.823, 0.502, 9.363], [8.872, 1.157, 11.004], [8.068, 2.55, 10.789], [5.184, 2.672, 10.967], [5.94, 5.62, 10.374], [9.518, 7.03, 10.502], [6.564, 2.149, 10.32], [7.038, 2.917, 5.995], [7.722, 9.585, 9.912], [1.665, 5.462, 7.099], [2.716, 9.115, 15.552], [0.45, 5.938, 23.769], [9.484, 2.699, 20.019], [2.974, 4.153, 19.555], [8.091, 7.679, 21.76], [5.37, 0.683, 21.955], [3.38, 7.524, 17.906], [8.135, 2.427, 23.714], [6.641, 5.722, 19.558], [0.445, 2.438, 23.774], [9.871, 8.668, 14.486], [7.977, 7.401, 19.672], [8.89, 5.376, 16.184], [2.514, 7.998, 19.708], [0.443, 9.44, 23.775], [6.843, 4.178, 23.342], [10.332, 9.442, 18.406], [8.716, 7.256, 15.305], [3.947, 9.344, 20.108], [7.884, 9.541, 14.898], [9.169, 5.854, 20.162], [8.091, 4.176, 21.756], [8.135, 9.424, 23.72], [5.37, 4.183, 21.952], [1.592, 7.689, 23.346], [0.12, 0.686, 21.958], [3.225, 0.657, 19.403], [2.84, 7.694, 21.759], [4.329, 2.508, 20.097], [8.324, 9.891, 17.424], [8.09, 0.675, 21.762], [5.37, 7.686, 21.954], [0.642, 5.536, 16.489], [3.182, 3.079, 13.487], [0.118, 7.688, 21.959], [4.255, 2.434, 22.241], [6.841, 7.679, 23.345], [1.177, 2.847, 16.499], [8.933, 4.104, 17.777], [1.59, 0.688, 23.349], [8.14, 5.923, 23.715], [9.506, 2.433, 22.243], [5.17, 9.01, 15.432], [5.694, 2.432, 23.769], [2.886, 9.44, 23.719], [0.914, 7.088, 14.492], [2.714, 0.489, 17.478], [8.009, 4.12, 19.652], [8.75, 0.68, 15.969], [0.277, 2.946, 18.506], [10.245, 0.22, 14.705], [6.386, 8.126, 18.522], [7.342, 8.26, 16.728], [2.841, 4.186, 21.756], [2.891, 5.938, 23.71], [2.888, 2.441, 23.717], [9.508, 5.932, 22.243], [0.91, 7.652, 18.417], [5.132, 0.952, 18.626], [1.21, 4.638, 18.942], [9.504, 9.435, 22.246], [6.839, 0.678, 23.346], [9.219, 9.062, 19.968], [5.697, 5.932, 23.766], [4.258, 5.935, 22.237], [1.477, 9.823, 19.528], [0.12, 4.183, 21.958], [6.594, 2.789, 19.274], [1.92, 2.27, 19.409], [1.595, 4.186, 23.344], [4.253, 9.436, 22.244], [5.693, 9.431, 23.772], [2.841, 0.692, 21.762], [4.158, 4.609, 18.0], [7.307, 4.775, 14.888], [10.351, 0.918, 17.416], [9.866, 4.056, 15.018], [5.47, 2.063, 19.273], [7.911, 3.259, 12.242], [3.76, 7.057, 15.317], [6.746, 3.138, 13.874], [10.154, 4.511, 11.042], [1.731, 7.334, 16.564], [7.377, 1.871, 15.193], [5.07, 6.322, 18.413], [8.689, 7.131, 17.747], [4.863, 4.148, 14.237], [6.339, 7.21, 13.545], [6.019, 9.13, 13.571], [3.751, 6.095, 20.104], [5.5, 5.969, 14.821], [6.238, 6.411, 16.602], [0.3, 8.879, 16.311], [3.889, 8.454, 15.441], [2.702, 1.512, 14.471], [1.655, 0.645, 15.939]]}, "structure_after_r2SCAN": {"cell_angstrom": [10.5, 10.5, 29.0], "elements": "O O Si O O Si O O O O Si Si O Si O O Si Si Si O Si O O O Si Si O O O O Si Si O O O O Si O O O O O Si O Si Si O Si O O O O Si O O O O O O O O Si O Si Si Si O O Si O O O O O Hf O O O O O O Hf Hf Hf Hf O Hf Hf O O O O O O O Hf O Hf O O O O O O Hf O Hf Hf O O Hf O Hf O O O O O Hf Hf Hf O O Hf O O O Hf O O O Hf Hf O O Hf O O O O Hf Hf O O O O O O B O O Zr O Zr O Zr O O O Zr O Zr O O B O Zr", "tags": "10011100110111100111001010010100011010000001010000110001011001111111010121122121211112211111222221211221122211222122111111112222111221221211222211111111111111111111111", "positions_angstrom": [[1.598, 5.688, 11.988], [4.109, 6.675, 7.354], [1.584, 4.051, 7.877], [8.916, 9.153, 12.086], [7.399, 5.584, 10.994], [1.226, 4.364, 11.033], [2.352, 7.379, 5.601], [8.678, 5.124, 7.494], [3.958, 1.911, 10.07], [8.614, 3.303, 9.528], [1.629, 8.667, 6.322], [8.996, 5.674, 11.312], [0.535, 8.063, 12.398], [1.69, 9.07, 9.434], [6.679, -0.124, 12.324], [1.655, 8.47, 7.948], [7.398, 9.168, 8.41], [0.615, 6.504, 12.964], [7.924, 10.259, 11.352], [4.909, 2.253, 12.5], [3.836, 0.393, 6.179], [2.869, 3.189, 7.409], [4.268, 8.801, 12.397], [0.127, 3.354, 7.713], [0.629, 3.934, 15.545], [7.943, 5.652, 6.13], [7.91, 9.407, 5.31], [0.19, 9.203, 10.016], [6.96, 10.434, 7.49], [2.65, 8.102, 10.326], [5.672, 6.67, 7.774], [6.789, 10.482, 5.869], [5.194, 10.15, 5.629], [2.203, 0.091, 9.513], [5.059, 6.993, 10.675], [5.534, 3.272, 6.536], [10.009, 8.351, 11.161], [0.074, 8.82, 5.834], [6.182, 8.06, 8.47], [6.534, 6.389, 6.443], [7.602, 4.289, 5.258], [2.514, 9.981, 5.927], [3.943, 3.288, 6.18], [4.622, 9.73, 9.976], [9.007, 8.393, 6.036], [4.175, 8.387, 10.85], [3.984, 0.674, 7.785], [2.973, 6.073, 6.348], [8.116, 2.613, 7.161], [3.692, 1.853, 5.425], [1.909, 3.141, 11.82], [1.733, 4.395, 9.49], [9.042, 3.619, 8.009], [3.614, 4.779, 5.526], [7.008, 1.477, 5.225], [5.061, 4.302, 10.934], [8.846, 6.849, 5.483], [1.808, 4.145, 14.474], [9.501, 6.075, 12.832], [8.65, 8.45, 7.634], [5.913, 5.393, 8.742], [3.761, 0.482, 9.356], [8.75, 1.114, 11.059], [7.967, 2.508, 10.778], [5.091, 2.652, 10.935], [5.869, 5.602, 10.372], [9.446, 7.01, 10.473], [6.467, 2.132, 10.266], [7.038, 2.917, 5.995], [7.696, 9.558, 9.916], [1.665, 5.462, 7.099], [2.457, 8.933, 15.54], [0.102, 5.627, 23.764], [9.162, 2.414, 19.992], [2.644, 3.86, 19.557], [7.742, 7.368, 21.756], [5.022, 0.373, 21.951], [3.085, 7.253, 17.905], [7.786, 2.116, 23.71], [6.322, 5.43, 19.538], [0.096, 2.127, 23.77], [9.617, 8.447, 14.501], [7.66, 7.106, 19.689], [8.652, 5.161, 16.2], [2.193, 7.697, 19.711], [0.095, 9.13, 23.771], [6.494, 3.868, 23.337], [10.024, 9.163, 18.401], [8.473, 7.044, 15.313], [3.611, 9.036, 20.1], [7.634, 9.333, 14.89], [8.84, 5.55, 20.152], [7.742, 3.866, 21.752], [7.786, 9.113, 23.716], [5.021, 3.873, 21.947], [1.244, 7.378, 23.342], [-0.228, 0.375, 21.954], [2.897, 0.366, 19.416], [2.492, 7.384, 21.755], [3.994, 2.212, 20.088], [8.055, 9.638, 17.407], [7.742, 0.365, 21.758], [5.021, 7.376, 21.949], [0.402, 5.315, 16.447], [2.993, 2.887, 13.489], [-0.231, 7.378, 21.955], [3.906, 2.123, 22.237], [6.492, 7.368, 23.34], [0.892, 2.611, 16.453], [8.629, 3.848, 17.754], [1.242, 0.378, 23.345], [7.791, 5.612, 23.711], [9.157, 2.122, 22.239], [4.91, 8.827, 15.419], [5.345, 2.121, 23.764], [2.538, 9.129, 23.715], [0.733, 6.936, 14.492], [2.405, 0.279, 17.472], [7.687, 3.82, 19.644], [8.487, 0.464, 15.978], [-0.038, 2.652, 18.491], [9.979, 0.001, 14.721], [6.1, 7.863, 18.529], [7.041, 8.015, 16.762], [2.493, 3.876, 21.751], [2.543, 5.628, 23.706], [2.54, 2.131, 23.713], [9.159, 5.622, 22.238], [0.605, 7.382, 18.396], [4.812, 0.643, 18.639], [0.908, 4.349, 18.892], [9.155, 9.125, 22.242], [6.491, 0.368, 23.342], [8.913, 8.755, 19.953], [5.349, 5.621, 23.761], [3.91, 5.624, 22.233], [1.167, 9.542, 19.507], [-0.229, 3.872, 21.953], [6.252, 2.512, 19.265], [1.583, 1.984, 19.419], [1.247, 3.875, 23.34], [3.905, 9.125, 22.24], [5.344, 9.121, 23.768], [2.492, 0.382, 21.758], [3.848, 4.314, 18.002], [7.059, 4.622, 14.896], [10.066, 0.685, 17.409], [9.609, 3.854, 14.978], [5.139, 1.767, 19.268], [7.754, 3.216, 12.222], [3.5, 6.878, 15.283], [6.574, 2.994, 13.857], [10.084, 4.496, 10.992], [1.48, 7.122, 16.555], [7.157, 1.671, 15.134], [4.753, 6.017, 18.411], [8.383, 6.863, 17.746], [4.64, 3.967, 14.233], [6.12, 7.071, 13.536], [5.856, 9.0, 13.609], [3.424, 5.806, 20.09], [5.243, 5.801, 14.779], [5.894, 6.2, 16.59], [0.032, 8.651, 16.311], [3.627, 8.272, 15.413], [2.503, 1.31, 14.445], [1.402, 0.453, 15.912]]}, "run_times": ["melt and quench of 2 cells with the learned potential PET-MAD, 64 runs (167 atoms): 2,121 to 6,222 s each on 4 vCPUs (AMD EPYC, Intel Xeon).", "r²SCAN relaxation, 128 runs (167 atoms): 126 to 1,137 s each on 16 vCPUs (AMD EPYC, Intel Xeon).", "HSE06 single point, 4 runs (167 atoms): 639 to 1,405 s each on 16 vCPUs (AMD EPYC, Intel Xeon)."]}